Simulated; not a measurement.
{"formula": "Ba2GaAsP", "space_group": "Pmmn", "property": "Bader charges", "method": {"name": "r²SCAN+rVV10, with Bader's analysis of the density", "program": "our DFT code", "known_error": "In our tests on over 100 crystals, our DFT code's and VASP's mean charges of an element differed by 0.01 e in the median, and by about 0.3 e at most, in perchlorates, where our DFT code's match a calculation with all the electrons."}, "notes": ["A Bader charge is not an oxidation state: in a salt it's usually smaller, and in an alloy it also counts how the atoms share the space.", "Our own script averages the atoms' charges, and gives any maximum of the density on a bond between two like atoms of a non-metal or metalloid to those atoms.", "Electrons between the atoms, as in an electride, count as an atom's unless the density has a maximum there."], "values": {"mean_charges_e": {"Ba": 1.3, "Ga": 0.18, "As": -1.47, "P": -1.31}, "mean_basin_volumes_Å3": {"Ba": 28.9, "Ga": 20.2, "As": 40.1, "P": 33.2}}, "structure": {"origin_choice": 2, "cell": {"a": 4.424, "b": 8.63, "c": 7.924}, "sites": [["Ba", "4e", 0.25, 0.0145, 0.2351], ["Ga", "2a", 0.25, 0.25, 0.5873], ["As", "2a", 0.25, 0.25, 0.8909], ["P", "2b", 0.25, 0.75, 0.5463]], "relaxed_in": "r²SCAN+rVV10", "starting_structure": "a calculated one from the Alexandria database"}, "ground_state": {"method": "r²SCAN+rVV10", "program": "our DFT code", "energy_above_hull_meV_per_atom": 94, "magnetic_order": "none"}, "run_times": {"this_property": ["Our DFT code, r²SCAN+rVV10 single point with Bader charges (10 atoms, 320 k-points): 14 s on 16 vCPUs (AMD EPYC)."]}}